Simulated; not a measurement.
{"material": "amorphous SiO₂/largely crystalline HfO₂ with an oxide layer of 75% V and 25% Y", "family": "dipole layers between amorphous silica and largely crystalline hafnia", "design": {"dopant": "V", "codopant": "Y", "share": 25}, "added_cations_1e14_per_cm2": {"V": 5.44, "Y": 1.81}, "method": "Learned potentials made this structure. NEP89 quenched the two films, and PET-MAD relaxed them, and then, with every mass set to 25 u, melted the middle of the stack at 5000 K, held it at 3200 K for 4.5 ps, cooled it to 1400 K in 9 ps and then to 100 K, and relaxed it. r²SCAN at 500 eV (PAW, Γ point, dipole correction) then relaxed it for up to 12 steps, towards 0.12 eV/Å. Atoms tagged 0 stayed where the potentials put them, and those tagged 2 moved as one body. The undoped stacks' and crystalline oxides' values were calculated beforehand in the DFT code, with the same PAW files. A threshold shift is the vacuum step of a blank, which is the same stack with a layer of HfO₂, less this stack's.", "check_against_measurements": "This method missed its check: for six elements, differences between mean shifts were 0.32 V off, where 0.25 was allowed and predicting no change gives 0.44. That supports a large change's direction, and not its size. The other quantities are unchecked. No measured shift was compared for V. Measured with Y alone, in other stacks: −0.14 V for 0.1 nm of its oxide, and −0.22 V for 0.7 nm (Zheng et al., IEEE Transactions on Electron Devices, 2022).", "limits": "There is no silicon channel, gate metal or fixed charge, and the layer was put at the interface by hand. The potentials have no explicit long-range electrostatics. PET-MAD's energies favour large dipoles more than r²SCAN's do, so it probably exaggerates differences between layers. The slab's free faces can set its gap. The melt's height is fixed by an assumed volume for each oxide, which the added thickness mostly repeats.", "note": "This is one small glass. Its step scatters from glass to glass by 0.6 to 1.2 V, depending on the layer, so only the mean of many is a prediction. A state's shares are as the DFT code divides it among the atoms, and another division would give other shares.", "zero_of_the_shifts": "The blank only adds HfO₂ to HfO₂, which should shift nothing, yet its vacuum step lies 0.26 ± 0.05 V from that of the stack with no layer, for an unknown cause. So the zero of these shifts is unsure by about that much, and those from the blank were mostly more negative than the measured ones.", "threshold_shift_of_all_cells_V": {"mean": -0.318, "standard_error": 0.074, "cells": 126, "mean_from_the_stack_with_no_layer": -0.05}, "r2SCAN": {"vacuum_step_hafnia_less_silica_eV": -1.126, "slab_gap_eV": 2.201, "highest_filled_state_shares": {"Si": 0.0, "O": 0.95, "Hf": 0.05, "V": 0.0, "Y": 0.0}, "lowest_empty_state_shares": {"Si": 0.0, "O": 0.26, "Hf": 0.03, "V": 0.71, "Y": 0.0}, "threshold_shift_V": -0.27, "largest_force_left_eV_per_angstrom": 0.104, "dopants": {"V": {"effective_coordination_number": 3.91, "oxygen_bond_angstrom": 1.716, "share_of_its_oxygens_on_Si": 0.09, "share_of_its_oxygens_on_Hf": 0.61}, "Y": {"effective_coordination_number": 6.23, "oxygen_bond_angstrom": 2.341, "share_of_its_oxygens_on_Si": 0.14, "share_of_its_oxygens_on_Hf": 0.43}}, "Si_O_Si_bridges": 46, "oxygens_on_one_Si": 4, "O_O_bonds": 0}, "structure_from_the_learned_potentials": {"cell_angstrom": [10.5, 10.5, 30.0], "elements": "Si O O Si O O O O O O O O O O Si O O O O Si O Si O Si O O O Si O O Si O Si Si O O O O O Si O O Si Si Si Si Si O O O O O O Si Si O O O Si Si Si Si O O O O O O Si Si O O O O Hf O O Hf Hf O O Hf O O O O O Hf Hf O O Hf Hf O O Hf O O O O O Hf O O O Hf Hf Hf O O Hf O O O Hf O O O O O O O O Hf O Hf Hf Hf Hf O O O O O O O O Hf Hf Hf Hf O O O O O O V O O O Y O O V O O Y O V O O V O V V O O O O", "tags": "10011111001101001000000010101101100110010001010000011001001111001111100122122122222111111222112121112121222112121222112211221121211122121222111111111111111111111111111111", "positions_angstrom": [[5.704, 5.252, 10.052], [6.033, 1.217, 6.471], [3.886, 8.082, 8.787], [3.35, 4.559, 11.645], [1.115, 1.272, 12.12], [0.934, 6.884, 12.141], [10.186, 0.314, 10.047], [7.163, 4.676, 10.378], [4.447, 2.524, 8.198], [1.002, 2.716, 5.434], [2.956, 3.168, 12.419], [7.214, 2.091, 10.949], [8.086, 0.843, 8.157], [1.376, 7.6, 9.81], [3.244, 1.565, 8.727], [6.092, 9.52, 8.003], [2.177, 5.089, 10.689], [9.304, 9.105, 8.206], [6.905, 5.936, 6.2], [1.547, 9.244, 6.038], [5.449, 5.414, 8.45], [9.769, 4.477, 8.667], [0.288, 3.91, 7.567], [2.596, 6.413, 6.161], [6.363, 0.355, 12.778], [10.462, 9.365, 5.759], [7.775, 10.06, 10.44], [6.982, 0.121, 7.173], [3.043, 8.673, 17.609], [4.615, 4.228, 10.692], [2.14, 1.703, 6.049], [8.917, 3.733, 12.184], [5.039, 6.795, 12.506], [4.805, 9.402, 8.974], [7.857, 9.764, 6.105], [9.11, 3.265, 9.512], [2.643, 8.971, 11.58], [8.753, 5.523, 7.977], [1.642, 5.239, 5.563], [2.639, 1.689, 11.833], [5.622, 3.816, 6.298], [9.032, 7.354, 6.142], [8.516, 5.862, 6.413], [7.485, 0.64, 11.678], [4.952, 2.414, 6.647], [10.373, 0.311, 11.687], [9.152, 8.893, 6.571], [4.192, 6.049, 6.142], [2.104, 0.169, 5.497], [2.278, 7.878, 5.456], [9.487, 4.816, 5.552], [2.843, 1.804, 10.247], [0.171, 9.35, 12.295], [5.515, 5.344, 6.814], [2.284, 7.912, 8.538], [5.033, 9.648, 10.564], [2.138, 6.531, 7.716], [2.01, 1.713, 7.685], [8.855, 10.326, 9.222], [1.449, 8.389, 12.565], [1.033, 6.236, 10.634], [8.1, 3.429, 10.785], [3.814, 0.082, 8.565], [1.738, 9.137, 7.642], [10.359, 5.454, 9.868], [8.987, 0.824, 12.351], [5.56, 6.624, 10.96], [3.725, 0.593, 12.526], [4.127, 9.546, 11.898], [0.465, 4.179, 5.977], [3.65, 2.209, 5.7], [4.793, 8.379, 12.824], [7.328, 10.076, 24.499], [2.08, 3.065, 24.517], [7.131, 8.314, 20.225], [2.08, 10.069, 24.505], [4.524, 6.562, 24.566], [2.198, 8.288, 20.369], [5.953, 3.065, 23.025], [9.768, 3.069, 24.563], [7.328, 3.072, 24.493], [0.708, 10.07, 23.033], [9.769, 6.572, 24.557], [0.302, 2.997, 17.084], [0.972, 4.864, 19.066], [3.826, 1.428, 18.752], [3.508, 3.158, 20.397], [8.044, 5.293, 16.804], [7.161, 5.0, 20.32], [2.08, 6.572, 24.515], [4.524, 3.06, 24.561], [0.71, 3.071, 23.042], [2.374, 4.882, 20.445], [1.003, 3.031, 20.883], [10.093, 4.82, 22.747], [4.456, 10.021, 18.138], [2.116, 8.317, 22.553], [0.962, 10.113, 20.913], [6.108, 10.031, 20.934], [4.567, 3.668, 14.643], [7.365, 8.319, 22.548], [10.101, 6.379, 19.513], [10.091, 8.321, 22.741], [1.009, 6.509, 20.997], [2.119, 4.822, 22.56], [8.623, 8.32, 24.13], [3.372, 1.312, 24.138], [7.328, 1.134, 20.49], [3.87, 6.192, 15.822], [7.366, 4.827, 22.544], [2.436, 1.236, 20.377], [4.523, 10.062, 24.563], [6.04, 6.635, 20.91], [9.769, 10.07, 24.556], [8.619, 1.32, 24.127], [7.363, 1.32, 22.541], [8.563, 9.844, 20.507], [3.304, 6.606, 19.82], [10.092, 1.323, 22.743], [4.836, 1.313, 22.742], [3.388, 9.872, 20.018], [3.22, 4.243, 18.001], [4.842, 4.816, 22.75], [3.372, 8.312, 24.139], [5.298, 2.653, 17.114], [2.283, 9.386, 15.851], [8.62, 4.82, 24.13], [10.063, 10.188, 19.257], [5.954, 10.066, 23.03], [6.527, 0.839, 18.574], [5.433, 4.49, 19.147], [8.556, 6.843, 20.604], [2.116, 1.324, 22.553], [4.84, 8.314, 22.748], [9.035, 4.484, 19.65], [7.33, 6.571, 24.509], [9.101, 1.633, 19.711], [0.71, 6.57, 23.038], [5.959, 6.566, 23.036], [3.375, 4.813, 24.143], [10.42, 3.045, 19.129], [5.695, 8.496, 18.635], [9.652, 2.105, 14.751], [0.575, 8.274, 19.184], [9.598, 0.589, 17.256], [1.399, 0.69, 15.781], [1.062, 1.218, 18.958], [9.401, 7.932, 16.877], [6.119, 5.236, 16.293], [4.125, 10.412, 16.049], [7.962, 3.28, 17.356], [5.315, 1.404, 14.414], [8.752, 4.665, 14.916], [6.938, 1.01, 15.88], [8.631, 3.322, 13.907], [7.176, 6.101, 18.463], [5.922, 6.159, 13.703], [4.863, 6.455, 18.038], [2.042, 8.539, 14.067], [4.978, 5.26, 14.98], [7.08, 2.838, 13.978], [8.196, 7.339, 15.888], [6.837, 1.944, 17.238], [6.596, 3.024, 20.862], [10.481, 1.574, 16.217], [4.305, 3.248, 18.662], [9.82, 6.283, 17.46], [0.293, 8.684, 16.272], [3.706, 5.806, 12.647], [8.715, 8.707, 18.268]]}, "structure_after_r2SCAN": {"cell_angstrom": [10.5, 10.5, 30.0], "elements": "Si O O Si O O O O O O O O O O Si O O O O Si O Si O Si O O O Si O O Si O Si Si O O O O O Si O O Si Si Si Si Si O O O O O O Si Si O O O Si Si Si Si O O O O O O Si Si O O O O Hf O O Hf Hf O O Hf O O O O O Hf Hf O O Hf Hf O O Hf O O O O O Hf O O O Hf Hf Hf O O Hf O O O Hf O O O O O O O O Hf O Hf Hf Hf Hf O O O O O O O O Hf Hf Hf Hf O O O O O O V O O O Y O O V O O Y O V O O V O V V O O O O", "tags": "10011111001101001000000010101101100110010001010000011001001111001111100122122122222111111222112121112121222112121222112211221121211122121222111111111111111111111111111111", "positions_angstrom": [[5.714, 5.223, 10.034], [6.033, 1.217, 6.471], [3.886, 8.082, 8.787], [3.367, 4.555, 11.629], [1.121, 1.269, 12.09], [0.958, 6.86, 12.108], [10.202, 0.295, 10.036], [7.164, 4.632, 10.388], [4.447, 2.524, 8.198], [1.002, 2.716, 5.434], [2.916, 3.186, 12.402], [7.2, 2.013, 10.873], [8.086, 0.843, 8.157], [1.342, 7.587, 9.784], [3.244, 1.565, 8.727], [6.092, 9.52, 8.003], [2.229, 5.11, 10.643], [9.304, 9.105, 8.206], [6.905, 5.936, 6.2], [1.547, 9.244, 6.038], [5.449, 5.414, 8.45], [9.769, 4.477, 8.667], [0.288, 3.91, 7.567], [2.596, 6.413, 6.161], [6.365, 0.265, 12.692], [10.462, 9.365, 5.759], [7.804, 9.991, 10.406], [6.982, 0.121, 7.173], [3.293, 8.504, 17.6], [4.639, 4.2, 10.696], [2.14, 1.703, 6.049], [9.051, 3.57, 11.982], [5.08, 6.793, 12.417], [4.805, 9.402, 8.974], [7.857, 9.764, 6.105], [9.053, 3.218, 9.376], [2.691, 8.965, 11.497], [8.753, 5.523, 7.977], [1.642, 5.239, 5.563], [2.646, 1.693, 11.826], [5.622, 3.816, 6.298], [9.032, 7.354, 6.142], [8.516, 5.862, 6.413], [7.491, 0.573, 11.615], [4.952, 2.414, 6.647], [10.401, 0.28, 11.672], [9.152, 8.893, 6.571], [4.192, 6.049, 6.142], [2.104, 0.169, 5.497], [2.278, 7.878, 5.456], [9.487, 4.816, 5.552], [2.85, 1.814, 10.243], [0.244, 9.339, 12.31], [5.515, 5.344, 6.814], [2.284, 7.912, 8.538], [5.074, 9.661, 10.546], [2.138, 6.531, 7.716], [2.01, 1.713, 7.685], [8.871, 10.32, 9.204], [1.523, 8.352, 12.497], [1.045, 6.213, 10.608], [8.088, 3.343, 10.673], [3.814, 0.082, 8.565], [1.738, 9.137, 7.642], [10.36, 5.393, 9.898], [8.986, 0.78, 12.307], [5.554, 6.632, 10.863], [3.735, 0.59, 12.499], [4.165, 9.553, 11.873], [0.465, 4.179, 5.977], [3.65, 2.209, 5.7], [4.83, 8.362, 12.781], [7.849, 9.74, 24.092], [2.601, 2.729, 24.109], [7.66, 7.969, 19.832], [2.601, 9.733, 24.097], [5.044, 6.226, 24.158], [2.68, 8.009, 19.847], [6.473, 2.729, 22.618], [10.288, 2.733, 24.155], [7.848, 2.736, 24.085], [1.228, 9.734, 22.625], [10.29, 6.236, 24.149], [0.702, 2.761, 16.714], [1.47, 4.528, 18.691], [4.27, 1.132, 18.379], [4.022, 2.871, 20.007], [8.482, 4.967, 16.492], [7.669, 4.653, 19.953], [2.6, 6.236, 24.108], [5.044, 2.724, 24.153], [1.23, 2.735, 22.634], [2.879, 4.583, 20.06], [1.511, 2.69, 20.489], [10.613, 4.484, 22.34], [4.924, 9.718, 17.932], [2.637, 7.981, 22.145], [1.448, 9.788, 20.479], [6.615, 9.688, 20.516], [4.781, 3.569, 14.389], [7.885, 7.983, 22.14], [10.599, 6.028, 19.146], [10.612, 7.985, 22.334], [1.538, 6.212, 20.584], [2.64, 4.486, 22.152], [9.143, 7.984, 23.722], [3.893, 0.976, 23.73], [7.814, 0.803, 20.105], [4.266, 6.051, 15.717], [7.887, 4.491, 22.136], [2.9, 0.941, 20.004], [5.044, 9.726, 24.156], [6.533, 6.289, 20.494], [10.29, 9.734, 24.148], [9.14, 0.984, 23.719], [7.884, 0.984, 22.134], [9.069, 9.54, 20.173], [3.809, 6.278, 19.434], [10.612, 0.987, 22.335], [5.357, 0.977, 22.334], [3.923, 9.623, 19.817], [3.721, 3.899, 17.593], [5.362, 4.48, 22.343], [3.892, 7.976, 23.731], [5.743, 2.275, 16.646], [2.616, 9.164, 15.723], [9.14, 4.484, 23.722], [10.515, 9.88, 18.878], [6.474, 9.73, 22.623], [6.952, 0.523, 18.205], [5.984, 4.097, 18.716], [9.061, 6.461, 20.252], [2.637, 0.988, 22.146], [5.36, 7.978, 22.34], [9.494, 4.148, 19.17], [7.85, 6.235, 24.101], [9.577, 1.323, 19.344], [1.231, 6.234, 22.631], [6.479, 6.23, 22.628], [3.896, 4.477, 23.736], [10.912, 2.715, 18.748], [6.142, 8.162, 18.297], [10.006, 1.859, 14.455], [0.939, 7.936, 18.81], [9.953, 0.366, 16.907], [1.822, 0.478, 15.473], [1.537, 0.894, 18.546], [9.754, 7.654, 16.593], [6.556, 4.974, 15.936], [4.482, 10.076, 15.878], [8.367, 2.958, 16.939], [5.474, 1.305, 14.393], [9.202, 4.439, 14.609], [7.354, 0.623, 15.504], [8.908, 3.074, 13.674], [7.649, 5.83, 18.125], [6.087, 6.112, 13.483], [5.389, 6.126, 17.776], [2.231, 8.394, 13.949], [5.291, 5.122, 14.766], [7.344, 2.683, 13.907], [8.59, 7.084, 15.565], [7.304, 1.572, 16.835], [7.078, 2.688, 20.484], [10.864, 1.33, 15.87], [4.791, 2.91, 18.278], [10.239, 6.008, 17.102], [0.617, 8.537, 16.091], [3.763, 5.8, 12.622], [9.03, 8.404, 17.982]]}, "run_times": ["melt and quench of 2 cells with the learned potential PET-MAD, 64 runs (170 atoms): 2,615 to 6,395 s each on 4 vCPUs (AMD EPYC, Intel Xeon).", "r²SCAN relaxation, 128 runs (170 atoms): 99 to 728 s each on 16 vCPUs (AMD EPYC, Intel Xeon).", "HSE06 single point, 4 runs (170 atoms): 606 to 1,028 s each on 16 vCPUs (AMD EPYC, Intel Xeon)."]}